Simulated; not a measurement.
{"material": "amorphous In₅₈Ga₃₀Sn₁₂ oxide", "nominal_atomic_percent": {"Ga": 11.72, "In": 22.66, "O": 60.94, "Sn": 4.69}, "how_its_cells_were_made": "The learned potential PET-MAD-S 1.6 cooled 6 melts of about 99 atoms (starting temperature 3500 to 3800 K) at 78 to 84 K/ps, with its pressure corrected to DFT's, to 45% of their starting temperature, and then to 300 K in a few ps. VASP, in r²SCAN+rVV10 without spin, then relaxed each glass's atoms and volume at 0 K. Springs kept the hot anions from pairing. So fast a quench leaves more disorder than a real glass has, and the composition may really crystallise or unmix.", "cell": "Number 5 of 6. One cell's values scatter about the glass's.", "atoms_in_the_cell": {"Ga": 12, "In": 22, "O": 59, "Sn": 4}, "structure": {"method": "A learned potential's quench, last relaxed in r²SCAN+rVV10 by our DFT code.", "cubic_cell_side_angstrom": 10.791, "positions_angstrom": {"Ga": [[8.68, 1.49, 10.71], [1.53, 10.47, 6.48], [4.79, 6.79, 4.25], [6.9, 9.94, 7.64], [2.39, 4.94, 3.9], [1.26, 0.75, 3.29], [7.56, 6.39, 1.11], [10.09, 3.2, 3.91], [1.2, 3.96, 1.33], [5.17, 6.98, 9.96], [7.52, 8.22, 3.87], [3.22, 1.56, 0.83]], "In": [[8.26, 2.27, 6.49], [6.55, 4.07, 9.48], [7.2, 4.62, 4.31], [6.86, 9.65, 0.37], [9.96, 4.0, 8.34], [9.62, 10.4, 8.65], [2.2, 9.01, 9.4], [5.1, 1.53, 5.15], [4.81, 4.32, 6.5], [10.01, 6.13, 3.04], [2.02, 6.63, 6.67], [4.76, 4.64, 1.74], [10.7, 6.71, 10.09], [7.38, 6.77, 7.22], [4.47, 10.05, 2.87], [1.55, 8.33, 3.98], [8.5, 0.33, 3.34], [1.55, 2.94, 6.17], [2.74, 7.15, 1.24], [5.16, 1.2, 8.97], [2.7, 5.04, 9.3], [10.07, 9.13, 1.47]], "O": [[1.43, 4.93, 5.48], [6.11, 10.14, 9.31], [8.26, 1.68, 1.7], [6.45, 3.07, 5.71], [3.59, 2.76, 5.77], [4.51, 6.6, 2.37], [10.52, 0.17, 2.41], [6.1, 3.55, 2.91], [8.87, 10.35, 10.64], [0.75, 10.51, 9.48], [3.8, 8.17, 10.36], [1.37, 3.6, 8.55], [8.22, 9.75, 4.89], [8.51, 8.71, 7.77], [10.43, 4.1, 2.24], [7.94, 9.3, 2.23], [10.02, 2.07, 9.57], [6.18, 0.79, 3.47], [2.82, 8.86, 2.44], [1.37, 5.42, 0.19], [3.9, 10.59, 4.81], [0.89, 8.29, 0.33], [10.54, 10.21, 6.82], [6.83, 4.81, 0.6], [7.93, 3.77, 7.97], [8.06, 0.62, 7.7], [6.18, 6.06, 8.72], [3.58, 5.63, 7.55], [9.26, 4.76, 4.46], [1.48, 6.37, 3.01], [4.64, 2.72, 0.79], [8.4, 7.22, 5.41], [5.35, 0.09, 1.13], [10.24, 8.19, 3.4], [0.94, 2.38, 4.13], [6.91, 2.01, 10.32], [9.47, 5.96, 8.66], [1.8, 1.24, 7.36], [0.59, 7.8, 5.82], [4.1, 5.09, 4.5], [5.42, 0.26, 6.92], [1.29, 10.32, 4.67], [2.9, 0.82, 2.44], [4.9, 3.22, 8.49], [7.58, 6.48, 2.98], [9.38, 6.87, 0.99], [3.38, 7.69, 5.26], [3.22, 0.85, 9.87], [10.26, 2.94, 6.61], [1.55, 7.02, 8.71], [5.94, 8.42, 7.07], [6.55, 7.64, 0.22], [1.59, 2.41, 0.39], [2.72, 4.01, 2.35], [6.14, 5.88, 5.64], [8.77, 2.04, 4.44], [4.15, 5.56, 10.67], [2.78, 9.36, 7.34], [5.67, 8.49, 4.13]], "Sn": [[9.61, 8.7, 5.9], [6.26, 1.92, 1.71], [4.44, 9.25, 6.13], [1.34, 1.65, 9.3]]}}, "density": {"method": "The volume that VASP's r²SCAN+rVV10 gave after the learned potential's quench.", "known_error": "It was 4% from the measured density (root mean square) in 45 oxide glasses and dense films.", "g_per_cm3": 6.32}, "thermal_conductivity": {"method": "Calculated by the harmonic theory of Allen and Feldman, in r²SCAN+rVV10 without spin, by our plane-wave PAW DFT code. That relaxed the cell's atoms again at its volume, to 0.003 eV/Å, and found its force constants by perturbation theory, at 500 eV and Γ. They were interpolated to 4×4×4 wavevectors, with the long-ranged forces of the Born charges. A mode's diffusivity sums its couplings to the others by the heat flux, and we gave that sum's delta function a Gaussian's standard deviation of 1.1 meV, which is four spacings of the lower half of the modes. The modes have Bose–Einstein statistics, and the structure is frozen at every temperature. Anharmonicity, the long free paths of sound waves, any electrons' heat and a film's interfaces are left out.", "known_error": "It usually reads low, and it failed its check on films. For about 55 bulk oxide glasses at room temperature, it gave a median 0.8 of the measured value, and 0.65 to 1.1 for eight in ten. About a quarter of those were measured as diffusivities, which we multiplied by our own heat capacities. For 19 oxide and nitride films the median was 0.8 too, but that range was 0.5 to 1.6, and it predicted the changes between one laboratory's films no better than assuming none. In–Zn and In–Ga–Zn oxides read 0.45 to 0.75, and no oxide of Hf or Zr could be checked. Other temperatures are nearly unchecked, and the cold values can be much lower still, as Si₃N₄'s was at 100 K.", "at_300_k_w_per_m_k": 0.748, "along_x_y_and_z_at_300_k_w_per_m_k": [0.751, 0.736, 0.757], "by_temperature_w_per_m_k": {"100 K": 0.425, "150 K": 0.553, "200 K": 0.642, "250 K": 0.704, "300 K": 0.748, "400 K": 0.801, "500 K": 0.831, "600 K": 0.848}}, "dielectric_response": {"method": "Perturbation theory in r²SCAN+rVV10 by our DFT code, on a shifted 2×2×2 mesh, with the ions' part from the harmonic modes at Γ. One soft mode can dominate that part in a cell.", "known_error": "These weren't themselves checked against measurements. In 356 oxide cells both constants were a median 2% above those of a method in VASP, whose static constant erred by about 25% against measured oxides. That one was 1.6 to 1.8 times too high for five of nine films with much La or Zr, and only 0.4 to 0.6 of the four highest measured constants, those of Nb₂O₅, SrTa₂O₆, LaLuO₃ and a bismuth borate.", "electronic_dielectric_constant": 4.17, "static_dielectric_constant": 14.4, "mean_born_charges_e": {"Ga": 2.92, "In": 3.25, "O": -2.07, "Sn": 3.96}}, "run_times": ["r²SCAN+rVV10 relaxation, perturbation theory with a field and Allen–Feldman sums in our DFT code (97 atoms): 648 s on 16 vCPUs (AMD EPYC)."]}